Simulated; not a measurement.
{"material": "amorphous SiO₂/largely crystalline HfO₂ with an oxide layer of 50% Ce and 50% Gd", "family": "dipole layers between amorphous silica and largely crystalline hafnia", "design": {"dopant": "Ce", "codopant": "Gd", "share": 50}, "added_cations_1e14_per_cm2": {"Ce": 3.63, "Gd": 3.63}, "method": "Learned potentials made this structure. NEP89 quenched the two films, and PET-MAD relaxed them, and then, with every mass set to 25 u, melted the middle of the stack at 5000 K, held it at 3200 K for 4.5 ps, cooled it to 1400 K in 9 ps and then to 100 K, and relaxed it. r²SCAN in VASP at 420 eV (PAW, Γ point, dipole correction) then relaxed it for up to 12 steps, towards 0.12 eV/Å. Atoms tagged 0 stayed where the potentials put them, and those tagged 2 moved as one body. A threshold shift is the vacuum step of a blank, which is the same stack with a layer of HfO₂, less this stack's. The learned potential is poor for open 4f shells, so it melted Y in place of Gd, and only the DFT relaxation tells the two apart. There Gd is trivalent, with its 4f electrons held in the core, so their levels are left out of the gap. Our DFT code has no PAW file of Eu, Gd or Yb with 4f in the core, so VASP calculated these cells. The undoped ones are our DFT code's.", "check_against_measurements": "This method missed its check: for six elements, differences between mean shifts were 0.32 V off, where 0.25 was allowed and predicting no change gives 0.44. That supports a large change's direction, and not its size. The other quantities are unchecked. No measured shift was compared for Ce. Measured with Gd alone, in other stacks: about −0.35 V from a cap of unknown dose, though +0.11 V without the gate's silicon overlayer (Caraveo-Frescas et al., Applied Physics Letters, 2012).", "limits": "There is no silicon channel, gate metal or fixed charge, and the layer was put at the interface by hand. The potentials have no explicit long-range electrostatics. PET-MAD's energies favour large dipoles more than r²SCAN's do, so it probably exaggerates differences between layers. The slab's free faces can set its gap. The melt's height is fixed by an assumed volume for each oxide, which the added thickness mostly repeats.", "note": "This is one small glass. Its step scatters from glass to glass by 0.6 to 1.2 V, depending on the layer, so only the mean of many is a prediction. A state's shares are of its weight inside VASP's PAW spheres, and another division would give other shares.", "zero_of_the_shifts": "The blank only adds HfO₂ to HfO₂, which should shift nothing, yet its vacuum step lies 0.26 ± 0.05 V from that of the stack with no layer, for an unknown cause. So the zero of these shifts is unsure by about that much, and those from the blank were mostly more negative than the measured ones.", "threshold_shift_of_all_cells_V": {"mean": -0.372, "standard_error": 0.061, "cells": 125, "mean_from_the_stack_with_no_layer": -0.116}, "r2SCAN": {"vacuum_step_hafnia_less_silica_eV": -1.707, "slab_gap_eV": 1.278, "highest_filled_state_shares": {"Si": 0.0, "O": 0.91, "Hf": 0.03, "Ce": 0.02, "Gd": 0.03}, "lowest_empty_state_shares": {"Si": 0.0, "O": 0.02, "Hf": 0.0, "Ce": 0.98, "Gd": 0.0}, "threshold_shift_V": 0.198, "largest_force_left_eV_per_angstrom": 0.094, "dopants": {"Ce": {"effective_coordination_number": 5.08, "oxygen_bond_angstrom": 2.25, "share_of_its_oxygens_on_Si": 0.5, "share_of_its_oxygens_on_Hf": 0.6}, "Gd": {"effective_coordination_number": 5.64, "oxygen_bond_angstrom": 2.334, "share_of_its_oxygens_on_Si": 0.15, "share_of_its_oxygens_on_Hf": 0.9}}, "Si_O_Si_bridges": 42, "oxygens_on_one_Si": 12, "O_O_bonds": 0}, "structure_from_the_learned_potentials": {"cell_angstrom": [10.5, 10.5, 30.0], "elements": "Si O O O O O O Si O Si O O Si O Si Si O O O O O O O Si O Si Si Si O Si O O Si O Si O O O Si Si O O O O O O Si Si O O O O O O Si Si O O O O O Si Si O O O O Si O Si O Si O Hf Hf O Hf Hf Hf O O Hf Hf O O Hf Hf O Hf O O O O O O O Hf O Hf Hf O O O Hf O O O O O O Hf O O Hf O O O Hf O O O Hf O O O Hf O Hf O O O O O O O Hf Hf O Hf Hf O O O O Ce O O O Gd O O Ce O Gd O Ce Gd O O O Gd Ce O O O O", "tags": "0001010101010001011001101010100111000001011010011110001100101100101111101222212122212212112121222111122122112211111112222221122111212121122121111111111111111111111111", "positions_angstrom": [[4.192, 7.309, 6.589], [10.113, 2.678, 7.265], [5.676, 0.878, 5.467], [4.813, 7.606, 12.832], [7.445, 2.252, 6.972], [3.498, 9.792, 12.409], [2.158, 2.069, 6.743], [6.851, 0.451, 14.383], [2.629, 6.923, 6.361], [2.673, 3.226, 12.634], [1.363, 6.406, 8.69], [2.736, 7.754, 10.806], [7.486, 5.762, 8.923], [6.693, 7.176, 8.81], [5.198, 10.013, 6.286], [8.325, 0.323, 10.108], [8.448, 8.192, 6.722], [7.596, 5.138, 10.423], [7.987, 8.149, 18.329], [10.499, 6.681, 6.322], [5.989, 3.708, 5.599], [3.953, 3.47, 9.681], [0.124, 7.967, 10.58], [3.377, 1.341, 7.539], [6.245, 7.298, 15.907], [1.363, 6.176, 7.062], [9.703, 8.772, 11.688], [5.959, 2.256, 6.349], [7.895, 9.9, 13.771], [1.162, 3.162, 7.425], [6.44, 9.789, 7.307], [9.556, 4.899, 11.995], [1.391, 6.998, 10.248], [8.311, 7.937, 11.936], [8.837, 1.728, 7.57], [5.156, 6.067, 6.23], [8.263, 9.516, 9.125], [6.666, 4.734, 7.969], [5.213, 7.354, 9.427], [0.541, 5.155, 12.468], [4.788, 8.552, 5.683], [5.76, 3.323, 11.336], [4.925, 5.87, 10.209], [4.737, 2.256, 7.449], [6.974, 0.853, 10.87], [1.644, 3.34, 8.981], [6.424, 5.077, 6.375], [6.662, 2.088, 11.865], [2.658, 10.287, 18.858], [3.637, 4.447, 12.125], [1.248, 3.833, 13.068], [8.926, 6.031, 8.24], [8.643, 1.626, 9.177], [3.774, 10.405, 6.955], [4.617, 4.385, 10.821], [7.998, 4.606, 11.929], [4.245, 7.67, 8.187], [7.83, 5.786, 5.874], [5.115, 8.556, 10.492], [1.404, 4.589, 6.738], [0.471, 6.187, 13.697], [9.961, 6.192, 14.964], [8.938, 6.659, 6.729], [8.978, 0.225, 6.957], [0.027, 8.99, 13.084], [2.813, 1.052, 9.036], [1.333, 5.672, 11.175], [2.684, 2.478, 9.835], [2.362, 2.22, 11.377], [3.968, 8.424, 11.68], [7.985, 2.968, 12.233], [8.029, 9.513, 7.515], [8.809, 7.319, 14.71], [9.575, 1.568, 24.106], [4.327, 9.402, 23.005], [0.828, 7.962, 24.53], [6.076, 1.566, 24.107], [2.809, 5.534, 20.402], [9.575, 6.818, 24.105], [4.457, 9.574, 20.78], [2.577, 8.285, 22.713], [7.825, 9.404, 23.009], [2.576, 6.814, 24.102], [4.784, 1.724, 20.502], [0.823, 5.522, 24.472], [0.826, 4.151, 23.004], [9.654, 5.212, 20.29], [7.821, 5.524, 24.479], [3.453, 8.42, 19.253], [0.001, 5.145, 18.418], [7.827, 2.716, 24.532], [1.696, 10.133, 15.283], [6.076, 3.037, 22.717], [5.412, 8.239, 18.563], [7.827, 7.966, 24.533], [4.325, 7.963, 24.531], [7.824, 4.154, 23.007], [1.928, 2.323, 18.149], [9.83, 8.719, 19.134], [6.123, 0.223, 20.212], [9.119, 7.048, 20.228], [2.576, 3.034, 22.712], [4.324, 2.713, 24.531], [1.647, 6.227, 17.488], [7.821, 0.275, 24.481], [9.564, 0.315, 22.522], [5.084, 2.996, 18.317], [3.382, 1.32, 16.329], [0.828, 2.713, 24.53], [2.572, 0.31, 22.52], [3.566, 3.24, 17.054], [1.719, 7.134, 19.454], [6.25, 5.42, 19.091], [1.61, 0.442, 17.19], [4.281, 4.183, 20.899], [7.93, 4.313, 20.824], [0.228, 9.658, 20.701], [0.826, 9.401, 23.004], [9.575, 8.289, 22.717], [6.071, 0.314, 22.521], [0.823, 0.272, 24.474], [4.326, 4.152, 23.004], [2.573, 5.56, 22.52], [9.228, 0.194, 18.821], [8.253, 3.159, 17.316], [6.076, 6.815, 24.106], [6.07, 5.563, 22.519], [6.017, 3.532, 19.961], [0.349, 6.94, 16.103], [5.684, 10.077, 15.148], [4.326, 0.272, 24.477], [0.583, 1.96, 20.545], [6.077, 8.288, 22.718], [6.516, 0.247, 18.155], [9.564, 5.564, 22.52], [8.215, 1.167, 17.31], [9.44, 0.945, 20.624], [9.576, 3.039, 22.717], [2.576, 1.565, 24.104], [6.681, 8.902, 17.05], [4.326, 5.521, 24.476], [3.239, 7.477, 17.361], [7.499, 1.796, 20.277], [7.657, 9.496, 20.87], [10.077, 9.271, 15.093], [0.97, 4.6, 20.925], [8.326, 9.867, 16.322], [4.185, 6.96, 20.474], [0.007, 3.515, 16.946], [7.189, 5.276, 13.189], [7.39, 1.662, 15.361], [3.578, 0.303, 14.306], [5.126, 4.316, 16.045], [7.197, 3.887, 15.387], [10.289, 1.313, 16.633], [2.655, 1.507, 20.346], [6.682, 7.233, 20.219], [6.054, 1.367, 13.218], [9.346, 4.749, 15.369], [1.929, 4.5, 16.376], [5.053, 6.102, 17.367], [6.881, 7.626, 13.512], [9.412, 10.311, 11.179], [0.507, 9.164, 17.575], [3.199, 5.0, 18.458], [3.289, 2.346, 13.81]]}, "structure_after_r2SCAN": {"cell_angstrom": [10.5, 10.5, 30.0], "elements": "Si O O O O O O Si O Si O O Si O Si Si O O O O O O O Si O Si Si Si O Si O O Si O Si O O O Si Si O O O O O O Si Si O O O O O O Si Si O O O O O Si Si O O O O Si O Si O Si O Hf Hf O Hf Hf Hf O O Hf Hf O O Hf Hf O Hf O O O O O O O Hf O Hf Hf O O O Hf O O O O O O Hf O O Hf O O O Hf O O O Hf O O O Hf O Hf O O O O O O O Hf Hf O Hf Hf O O O O Ce O O O Gd O O Ce O Gd O Ce Gd O O O Gd Ce O O O O", "tags": "0001010101010001011001101010100111000001011010011110001100101100101111101222212122212212112121222111122122112211111112222221122111212121122121111111111111111111111111", "positions_angstrom": [[4.192, 7.309, 6.589], [10.113, 2.678, 7.265], [5.676, 0.878, 5.467], [4.849, 7.784, 12.886], [7.445, 2.252, 6.972], [3.56, 9.933, 12.295], [2.158, 2.069, 6.743], [6.923, 0.588, 14.311], [2.629, 6.923, 6.361], [2.734, 3.3, 12.63], [1.363, 6.406, 8.69], [2.828, 7.765, 10.802], [7.486, 5.762, 8.923], [6.693, 7.176, 8.81], [5.198, 10.013, 6.286], [8.369, 0.319, 10.1], [8.448, 8.192, 6.722], [7.611, 5.151, 10.418], [8.166, 8.457, 18.213], [10.499, 6.681, 6.322], [5.989, 3.708, 5.599], [3.932, 3.495, 9.644], [0.262, 8.017, 10.564], [3.377, 1.341, 7.539], [6.449, 7.563, 15.738], [1.363, 6.176, 7.062], [9.856, 8.846, 11.646], [5.959, 2.256, 6.349], [7.816, 9.975, 13.591], [1.162, 3.162, 7.425], [6.44, 9.789, 7.307], [9.669, 4.78, 11.853], [1.488, 7.014, 10.22], [8.482, 7.99, 11.872], [8.837, 1.728, 7.57], [5.156, 6.067, 6.23], [8.263, 9.516, 9.125], [6.666, 4.734, 7.969], [5.213, 7.354, 9.427], [0.611, 5.183, 12.363], [4.788, 8.552, 5.683], [5.796, 3.306, 11.197], [4.943, 5.881, 10.192], [4.737, 2.256, 7.449], [7.044, 0.838, 10.912], [1.644, 3.34, 8.981], [6.424, 5.077, 6.375], [6.673, 2.117, 11.824], [2.859, 10.568, 18.736], [3.739, 4.473, 12.111], [1.335, 3.942, 13.104], [8.926, 6.031, 8.24], [8.643, 1.626, 9.177], [3.774, 10.405, 6.955], [4.645, 4.388, 10.762], [8.09, 4.638, 11.889], [4.245, 7.67, 8.187], [7.83, 5.786, 5.874], [5.182, 8.57, 10.486], [1.404, 4.589, 6.738], [0.479, 6.358, 13.446], [10.099, 6.402, 14.798], [8.938, 6.659, 6.729], [8.978, 0.225, 6.957], [0.159, 9.138, 13.042], [2.813, 1.052, 9.036], [1.448, 5.652, 11.09], [2.682, 2.482, 9.833], [2.379, 2.285, 11.392], [4.025, 8.508, 11.665], [7.954, 3.02, 12.289], [8.029, 9.513, 7.515], [8.956, 7.541, 14.649], [9.856, 1.933, 23.901], [4.608, 9.767, 22.8], [1.109, 8.328, 24.324], [6.357, 1.932, 23.902], [3.047, 5.835, 20.218], [9.856, 7.183, 23.9], [4.785, 9.857, 20.57], [2.858, 8.65, 22.508], [8.105, 9.77, 22.803], [2.857, 7.179, 23.897], [5.04, 2.033, 20.379], [1.103, 5.887, 24.267], [1.107, 4.516, 22.798], [9.905, 5.54, 20.13], [8.102, 5.889, 24.273], [3.664, 8.696, 19.085], [0.202, 5.432, 18.25], [8.108, 3.082, 24.327], [1.9, 10.25, 15.236], [6.357, 3.402, 22.512], [5.575, 8.473, 18.343], [8.108, 8.331, 24.328], [4.606, 8.328, 24.326], [8.105, 4.519, 22.801], [2.093, 2.573, 17.984], [9.991, 9.044, 19.05], [6.388, 0.556, 20.062], [9.365, 7.365, 20.066], [2.857, 3.4, 22.506], [4.605, 3.078, 24.326], [1.829, 6.487, 17.348], [8.102, 0.64, 24.276], [9.845, 0.68, 22.316], [5.174, 3.274, 18.195], [3.526, 1.515, 16.224], [1.109, 3.078, 24.325], [2.852, 0.675, 22.315], [3.733, 3.478, 16.854], [1.966, 7.406, 19.306], [6.448, 5.67, 18.875], [1.8, 0.68, 17.081], [4.543, 4.514, 20.71], [8.174, 4.677, 20.635], [0.49, 9.998, 20.523], [1.107, 9.766, 22.799], [9.855, 8.654, 22.512], [6.352, 0.679, 22.316], [1.103, 0.637, 24.268], [4.607, 4.517, 22.799], [2.853, 5.925, 22.314], [9.499, 0.531, 18.638], [8.431, 3.352, 17.13], [6.357, 7.18, 23.9], [6.351, 5.928, 22.314], [6.242, 3.823, 19.768], [0.581, 7.136, 15.878], [5.793, 10.314, 15.218], [4.607, 0.637, 24.271], [0.826, 2.281, 20.366], [6.358, 8.653, 22.512], [6.769, 0.504, 18.021], [9.844, 5.929, 22.315], [8.448, 1.38, 17.11], [9.658, 1.289, 20.435], [9.856, 3.404, 22.512], [2.857, 1.93, 23.899], [6.852, 9.159, 16.923], [4.606, 5.886, 24.27], [3.392, 7.763, 17.2], [7.738, 2.15, 20.071], [8.023, 9.923, 20.675], [10.303, 9.406, 15.085], [1.231, 4.911, 20.736], [8.488, 10.084, 16.124], [4.42, 7.259, 20.282], [0.209, 3.747, 16.762], [7.364, 5.397, 13.143], [7.592, 1.82, 15.164], [3.726, 0.395, 14.219], [5.268, 4.493, 15.848], [7.355, 4.051, 15.172], [10.503, 1.502, 16.425], [2.901, 1.874, 20.14], [6.857, 7.481, 20.051], [6.009, 1.442, 13.182], [9.515, 4.96, 15.224], [2.142, 4.771, 16.212], [5.205, 6.344, 17.15], [7.009, 7.782, 13.417], [9.544, 10.366, 11.101], [0.662, 9.364, 17.444], [3.352, 5.257, 18.283], [3.362, 2.449, 13.816]]}, "run_times": ["melt and quench of 2 cells with the learned potential PET-MAD, 64 runs (166 atoms): 2,301 to 6,951 s each on 4 vCPUs (AMD EPYC, Intel Xeon).", "r²SCAN relaxation in VASP, 128 runs (166 atoms): 1,410 to 22,341 s each on 16 vCPUs (AMD EPYC, Intel Xeon).", "HSE06 single point in VASP, 4 runs (166 atoms): 1,555 to 2,785 s each on 16 vCPUs (AMD EPYC, Intel Xeon)."]}